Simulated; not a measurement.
{"formula": "SrLaSn6", "space_group": "R-3m", "property": "electric field gradients and quadrupole couplings", "method": {"name": "r²SCAN", "program": "dft", "known_error": "In our tests on 74 crystals, 83 quadrupole couplings of various elements lay typically 10% from the measured ones, and within 25% four times in five, though small ones can be far off."}, "notes": ["The gradients are for atoms at rest. Vzz is the tensor's principal value of largest size. A coupling is the size of eQVzz/h, for the isotope's tabulated quadrupole moment Q (Stone, IAEA, INDC(NDS)-0833, 2021). A site's number counts its element's sites in the structure's order.", "Spin–orbit coupling is left out, which can move the gradients at and beside Sn. In our tests it moved some heavy elements' by next to nothing, and Bi's in Bi₂Se₃ by over half.", "The remaining notes are on the crystal's structure and ground state.", "r²SCAN puts grey tin, the reference for Sn, about 0.1 eV per atom too far below white tin, the metal (against the real difference in Mehl et al., arXiv:2010.07168). So a metal's formation energy can be about 0.1 eV too high for each Sn atom, as our fit to measured intermetallics also finds, with a wide scatter. That changes its energy above the hull only where elemental Sn is a competing phase."], "caution": "Some of these results are doubtful; see the notes after them.", "values": {"sites": {"Sr": {"Vzz_1e21_V_per_m2": 1.79, "asymmetry": 0.0, "isotope": "87Sr", "quadrupole_coupling_size_MHz": 13.2, "highest_NQR_line_MHz": 2.2}, "La": {"Vzz_1e21_V_per_m2": 0.79, "asymmetry": 0.0, "Vzz_axis": "along c", "isotope": "139La", "quadrupole_coupling_size_MHz": 3.95, "highest_NQR_line_MHz": 0.847}, "Sn1": {"Vzz_1e21_V_per_m2": -8.31, "asymmetry": 0.63}, "Sn2": {"Vzz_1e21_V_per_m2": 14.3, "asymmetry": 0.17}}}, "structure": {"cell": {"a": 6.902, "c": 33.135}, "sites": [["Sr", "6c", 0, 0, 0.2091], ["La", "6c", 0, 0, 0.372], ["Sn", "18h", 0.1474, 0.8526, 0.9581], ["Sn", "18h", 0.1595, 0.8405, 0.5416]], "relaxed_in": "r²SCAN", "starting_structure": "a calculated one, made by putting other elements into a structure from the Materials Project or the Crystallography Open Database and relaxing it with the learned potential PET-OMat"}, "ground_state": {"method": "r²SCAN", "program": "dft", "energy_above_hull_meV_per_atom": 47, "magnetic_order": "none"}, "notes_on_the_results": {"notes": ["At Sr, Sn1 and Sn2, a coarser mesh of k-points may change the gradient by up to a quarter, or by 0.04 × 10²¹ V/m² where it is small.", "The remaining notes are on the crystal's structure and ground state.", "Another structure of this formula, one from Alexandria in space group P4/mmm, lies 8 meV per atom below the crystal."]}, "run_times": {"this_property": ["r²SCAN single point with electric field gradients, 2 runs (16 atoms): 9 s (500 k-points) and 17 s (196 k-points) on 16 vCPUs."]}}